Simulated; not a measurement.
{"formula": "HfC", "space_group": "Fm-3m", "property": "a structure, formation energy and energy above competing phases from up to four learned potentials", "method": {"name": "a look by learned potentials, starting from the crystal as relaxed in r²SCAN", "program": "UPET 0.3.1; MACE 0.3.16; ASE 3.30", "run_in": "the learned potential PET-MAD", "as_run": ["Learned potentials relaxed the crystal again, with its symmetry kept, so the structure and all values here come from their relaxations and not from DFT's. They give no moments and no gap. This is PET-MAD's structure."], "in_general": "Up to four learned potentials, and not DFT, relax the crystal, its elements and its likeliest competing phases: PET-MAD 1.6 and PET-OMATPES, which learned r²SCAN, and PET-OMat and MACE-MPA-0, which learned PBE. The first that suits it gives the values. None has dispersion or tells magnetic orders apart. For nine in ten dense, nonmagnetic crystals, volume was within 1% of r²SCAN's, and energy above competing phases within 25 meV per atom. ASE relaxes each structure, and our own scripts compare their energies. A gas is taken as a solid, with a fixed correction to r²SCAN's gas in the potentials that learned that functional."}, "notes": ["potential | learned from | space group | volume (Å³ per atom) | formation energy (eV per atom) | height above the lowest mixture (meV per atom)", "Fixed settings of the potentials' relaxations of a crystal and its competing phases, unless a run says otherwise: BFGS moves the atoms and the cell together, in steps of up to 0.15 Å, until the forces are under 0.003 eV/Å or ten energies in a row lie within 0.04 meV per atom. It stops after 300 steps, or fewer in a cell of over 20 atoms, and has then settled only if its energy moved by under 2 meV per atom in the last fifth of those steps."], "structure": {"cell": {"a": 4.641}, "sites": [["Hf", "4a", 0, 0, 0], ["C", "4b", 0.5, 0.5, 0.5]], "relaxed_in": "r²SCAN", "starting_structure": "a calculated one from the Materials Project"}, "values": {"volume_in_a_learned_potential_at_its_own_relaxed_structure_in_Å³_per_atom": 12.49, "formation_energy_in_a_learned_potential_at_its_own_relaxed_structures_in_eV_per_atom": -1.075, "energy_above_competing_phases_in_a_learned_potential_at_its_own_relaxed_structures_in_meV_per_atom": -71}, "notes_on_the_results": {"notes": ["Learned potentials relaxed the crystal again, with its symmetry kept, so the structure and all values here come from their relaxations and not from DFT's. They give no moments and no gap. This is PET-MAD's structure.", "Relaxed HfC: space group Fm-3m, 2 atoms in the primitive cell, 12.49 Å³ per atom, 12.66 g/cm³", "{\"group\": \"Fm-3m\", \"cell\": {\"a\": 4.641}, \"sites\": [[\"Hf\", \"4a\", 0, 0, 0], [\"C\", \"4b\", 0.5, 0.5, 0.5]]}", "Neighbours: Hf has 6 C at 2.32 Å and 12 Hf at 3.28 Å [HfC₆ octahedron]. C has 6 Hf at 2.32 Å.", "PET-MAD | r²SCAN | Fm-3m | 12.49 | −1.075 | −71", "PET-OMATPES | r²SCAN | Fm-3m | 12.44 | −1.124 | −81", "PET-OMat | PBE | Fm-3m | 12.52 | −0.953 | −59", "MACE-MPA-0 | PBE | Fm-3m | 12.57 | −0.957 | −67", "Each potential's energies are on its own scale. It relaxed the elements too, and the listed phase that was likeliest to compete: one compound of another formula. In PET-MAD the energy above these competing phases is −71 meV per atom, which is the height above the mixture.", "In each potential, the lowest mixture is 95% Hf₁₀C₉ (structure by analogy, space group C2/c) and 5% elemental C (space group P6_3/mmc), by atoms.", "Relaxing the crystal took one step in PET-MAD, 2 steps in PET-OMATPES (from PET-MAD's result), 2 steps in PET-OMat and 2 steps in MACE-MPA-0."]}, "run_times": {"this_calculation": ["The learned potentials MACE-MPA-0, PET-MAD, PET-OMat and PET-OMATPES, relaxation in each, 6 runs: from 13 s (2 atoms) to 35 s (38 atoms) on 4 vCPUs (AMD EPYC), summing to 2.4 min."]}}